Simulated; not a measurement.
{"title": "On fluorinated rutile SnO₂(110), with 9.3 F per nm², one Sn atom takes 1 THF", "sort": "ligand addition", "process": "A model of a step in thermal atomic layer etching. Materials and reagents are varied systematically, so this pair needn't be a known or workable etch.", "surface": "fluorinated rutile SnO₂(110), with 9.3 F per nm². The reacting atom is one of the top Sn atoms, chosen for its bonds to F. It starts with 5 O and 1 F as neighbours, of which 1 F is terminal.", "notation": "Each energy is that of its equation's right side less the left, so it's negative where energy is released. What isn't in square brackets is a gas. THF is tetrahydrofuran.", "series": [{"series": "On fluorides and fluorinated surfaces, a metal atom takes 1 THF", "what_changes": "the surface", "here": "fluorinated rutile SnO₂(110), with 9.3 F per nm²"}, {"series": "On fluorinated rutile SnO₂(110), with 9.3 F per nm², one Sn atom takes 1 of a neutral base", "what_changes": "the ligand", "here": "THF"}, {"series": "On fluorinated rutile SnO₂(110), with 9.3 F per nm², one Sn atom takes one THF after another", "what_changes": "their number", "here": 1}], "method": {"slab": "The slab was cut from the bulk crystal, with 4 trilayers, of which the lowest 2 are held. Some of the top layer's O were each exchanged for two F, at places that were sought with the learned potential PET-MAD and ranked in r²SCAN+rVV10. Its back has the same ending, which is held too. For this record DFT relaxed all but the 78 held atoms of the slab's 156 (Sn₄₈O₈₄F₂₄), in a periodic cell of 11.71 by 11.71 Å at 70° (1.29 nm²) that is 35 Å high.", "dft": "Plane-wave PAW DFT in our DFT code, with a cutoff of 570 eV (around which the plane waves fade out), the Γ point alone, Gaussian smearing of 0.02 eV and a dipole correction. Each gas is one molecule in a box, at the same cutoff. Structures were converged on r²SCAN+rVV10's own forces, to 0.03 eV/Å unless a doubt says otherwise, by our optimiser, in which a learned potential only chooses the next point. Each energy is then a single point with a search for lower electronic states, magnetic ones included. The values in HSE06-D3(BJ), rev-vdW-DF2, RPBE and ωB97M-V are such single points on r²SCAN+rVV10's structures, and not those methods' own minima or saddles. RPBE has no dispersion term, so can put a state that dispersion binds, as it does a large adsorbed molecule, far too high.", "search": "Each changed surface was searched with the potential PET-MAD-S 1.6, learned from r²SCAN without spin, with D3(BJ) added, in 288 to 768 relaxations from random starts, short hot dynamics, ligands placed anew and hops of anions. Only forms in which every ligand is whole and bonded to the reacting atom, and no other metal atom has moved by over 1.6 Å, were counted. Those counts include a deeper search, from new starts and with more moves of anions, for the surface without its Sn atom and 4 F. The vacancy was also searched without the limit on moves, which gained 0.1 eV at most. More starts were then made from these states' forms and their relatives' (with other ligands, or more or fewer, on this slab or a like one), and most were first relaxed and ranked with a second learned potential. Such a start led DFT to the given form of [the surface with 1 THF on its Sn atom]. This record's counts and times leave out that ranking, and the starts that weren't kept. Molecules' shapes and spins were searched with the learned potential OrbMol-v2. DFT relaxed the lowest one or few of each, and its own lowest is given. A lower form may exist."}, "known_errors": ["This sort of step hasn't been checked against measurements on surfaces.", "A search with twice the effort and another seed led DFT to a form of one of the changed surfaces over 0.1 eV lower in 11 of 46 repeated cases (by up to 1.33 eV). Those repeats were made without any deeper search. On halides, slabs with 1.5 to 2.1 times the atoms changed 12 cases' energies by 0.076 eV on average (2.1% of their mean size), and by at most 0.22. VASP, on the same structures and where it found the same total moments, changed 26 cases' energies by 0.035 eV on average (1.3% of their mean size), and by at most 0.18. A finer k-mesh changed 24 cases' energies by 0.007 eV on average (0.2% of their mean size), and by at most 0.08.", "With two or more ligands on the atom, one search alone can miss a far lower form. ", "Molecules and crystals passed our check of the changes between like cases, against measured or tabulated enthalpies, which include the vibrations that these energies lack. r²SCAN+rVV10's mean errors, with their shares of the enthalpies' mean size, were 0.17 eV (5%) for 19 sublimations of halides, 0.10 eV (9%) for 13 gaseous dimers and adducts, 0.31 eV (33%) for 9 gas reactions that each exchange two to four F for Cl (half of it from InF₃ alone) and 0.33 eV (35%) for 4 reactions that form gaseous acetylacetonates. In the first two groups its values mostly lie above the enthalpies. On r²SCAN+rVV10's structures the four shares were 4, 8, 50 and 52% in HSE06-D3(BJ); 11, 10, 39 and 46% in rev-vdW-DF2; 43, 42, 41 and 53% in RPBE; 4, 5, 35 and 24% in ωB97M-V.", "Energies are electronic ones, extrapolated to no smearing, with no zero-point, thermal or entropy terms and no spin–orbit coupling. They hold for this slab and coverage, and the slab's size wasn't varied for this case.", "These are differences between minima. No barrier was calculated, nor any decomposition of the ligands, and each gas is the one written molecule, though some would condense or form larger ones."], "doubts": ["Binding on this face changes with the number of layers. On the bare slab, split water is bound about 0.1 eV (6%) more weakly than with five or six."], "values": [{"quantity": "energy to take up the last ligand", "definition": "[the starting surface] + THF → [the surface with 1 THF on its Sn atom]", "eV": {"r²SCAN+rVV10": -0.54, "HSE06-D3(BJ)": -0.41, "rev-vdW-DF2": -0.32, "RPBE": 0.86, "ωB97M-V": -0.58}, "agreement": "The 4 methods with dispersion agree on the sign, and span 0.26 eV, or 48% of r²SCAN+rVV10's value. RPBE, without dispersion, has the opposite sign to r²SCAN+rVV10."}, {"quantity": "energy for the atom to leave with its ligands", "definition": "[the surface with 1 THF on its Sn atom] → [the surface without its Sn atom and 4 F] + SnF₄(THF)", "eV": {"r²SCAN+rVV10": 5.3, "HSE06-D3(BJ)": 5.13, "rev-vdW-DF2": 4.03, "RPBE": 1.28, "ωB97M-V": 5.44}, "agreement": "The 4 methods with dispersion agree on the sign, and span 1.41 eV, or 27% of r²SCAN+rVV10's value. RPBE, without dispersion, has the same sign as r²SCAN+rVV10."}, {"quantity": "energy for the atom to leave as its plain halide", "definition": "[the starting surface] → [the surface without its Sn atom and 4 F] + SnF₄", "eV": {"r²SCAN+rVV10": 5.96, "HSE06-D3(BJ)": 5.73, "rev-vdW-DF2": 4.69, "RPBE": 2.67, "ωB97M-V": 5.98}, "agreement": "The 4 methods with dispersion agree on the sign, and span 1.29 eV, or 22% of r²SCAN+rVV10's value. RPBE, without dispersion, has the same sign as r²SCAN+rVV10."}, {"quantity": "energy of the whole removal from this site", "definition": "[the starting surface] + THF → [the surface without its Sn atom and 4 F] + SnF₄(THF)", "eV": {"r²SCAN+rVV10": 4.75, "HSE06-D3(BJ)": 4.73, "rev-vdW-DF2": 3.71, "RPBE": 2.14, "ωB97M-V": 4.86}, "agreement": "The 4 methods with dispersion agree on the sign, and span 1.15 eV, or 24% of r²SCAN+rVV10's value. RPBE, without dispersion, has the same sign as r²SCAN+rVV10."}], "notes": ["In the search for the surface with 1 THF on its Sn atom, the learned potential met a form 0.84 eV below the given one, in which a ligand was no longer bonded to the reacting atom, and which DFT didn't calculate. That form was passed over, so the state may be metastable.", "With 1 THF, 1 of the surface's own F has gone to a new site, and that state's energy includes this, on which the methods can differ much."], "states": {"about": "All of these are r²SCAN+rVV10's, unless a key names another method. An atom's number is its place in the cell, and a bonded neighbour is any atom within about 1.3 times the sum of the covalent radii. A slab's gap and edges are those of the whole thin slab at its k-points, surface states and underside included, so they aren't the material's own. Where a molecule has no bound empty level, its LUMO is a state of its box. The dipole is the whole cell's, and is positive where its positive end is on top. Numbers differ from state to state. Positions are those of the reacting atom, its ligands and their bonded neighbours, or of the atoms around a vacancy, with the vacuum along +z.", "each": [{"state": "the starting surface", "formula": "Sn₄₈O₈₄F₂₄", "bonded_neighbours_Å": {"Sn139": "F151 1.90, O109 2.09, O123 2.09, O131 2.09, O127 2.09, O121 2.09"}, "bonds_that_tie_it_to_the_surface_Å": {"Sn139": [2.09, 2.09, 2.09, 2.09, 2.09]}, "bader_charges_e": {"Sn139": 2.65}, "gap_eV": {"r²SCAN+rVV10": 2.17, "HSE06-D3(BJ)": 3.29}, "band_edges_from_the_vacuum_eV": {"r²SCAN+rVV10": {"highest_filled": -9.93, "lowest_empty": -7.76}, "HSE06-D3(BJ)": {"highest_filled": -10.93, "lowest_empty": -7.64}}, "dipole_e_Å": -0.01, "positions_Å": "O109 7.16 0.92 16.07; O121 9.24 0.74 18.04; O123 6.62 -1.09 18.04; O127 5.08 1.10 18.04; O131 7.70 2.94 18.04; Sn139 7.16 0.92 18.15; F151 7.16 0.92 20.05"}, {"state": "the surface with 1 THF on its Sn atom", "formula": "Sn₄₈C₄H₈O₈₅F₂₄", "other_starts_relaxed_by_dft_lie_higher_by_eV": [1.12, 1.14, 1.14, 1.15], "bonded_neighbours_Å": {"Sn139": "O131 2.03, O123 2.06, O127 2.07, O109 2.07, O121 2.08, O157 2.13"}, "bonds_that_tie_it_to_the_surface_Å": {"Sn139": [2.03, 2.06, 2.07, 2.07, 2.08]}, "ligands'_bonds_to_metal_atoms_Å": ["THF: O157–Sn139 2.13"], "rise_from_its_starting_place_Å": -0.03, "bader_charges_e": {"Sn139": 2.62, "O157": -1.11, "sum over the ligands": 0.16}, "gap_eV": {"r²SCAN+rVV10": 1.72, "HSE06-D3(BJ)": 2.75}, "band_edges_from_the_vacuum_eV": {"r²SCAN+rVV10": {"highest_filled": -8.15, "lowest_empty": -6.43}, "HSE06-D3(BJ)": {"highest_filled": -9.05, "lowest_empty": -6.3}}, "dipole_e_Å": 0.94, "positions_Å": "O109 7.17 0.88 16.05; O121 9.23 0.70 18.13; O123 6.64 -1.07 18.09; O127 5.10 1.13 18.10; O131 7.73 2.87 17.94; Sn139 7.17 0.92 18.12; O157 7.13 0.89 20.25; C158 6.07 1.47 21.13; C159 6.86 1.88 22.34; C160 7.81 0.70 22.53; C161 8.20 0.31 21.11; H162 5.63 2.29 20.60; H163 5.36 0.67 21.32; H164 6.21 2.04 23.20; H165 7.41 2.80 22.13; H166 7.30 -0.13 23.02; H167 8.69 0.96 23.12; H168 8.20 -0.76 20.95; H169 9.13 0.77 20.79"}, {"state": "THF", "formula": "C₄H₈O", "bader_charges_e": {"O1": -1.09}}, {"state": "the surface without its Sn atom and 4 F", "formula": "Sn₄₇O₈₄F₂₀", "other_starts_relaxed_by_dft_lie_higher_by_eV": [0.21, 0.46], "bonded_neighbours_Å": {"O109": "Sn85 1.97, Sn90 1.98", "O121": "Sn135 1.94, Sn143 1.95", "O131": "Sn136 1.94, Sn143 1.95", "O123": "Sn139 1.95, Sn133 1.95", "O127": "Sn139 1.95, Sn134 1.95", "Sn139": "O123 1.95, O127 1.95, O110 2.01, O126 2.16, O129 2.16", "Sn143": "O131 1.95, O121 1.95, O111 2.01, O122 2.11, O132 2.11", "Sn133": "O123 1.95, O128 2.04, O117 2.05, O115 2.06, F144 2.09, F149 2.15"}, "gap_eV": {"r²SCAN+rVV10": 1.68, "HSE06-D3(BJ)": 2.74}, "dipole_e_Å": 1.01, "positions_Å": "O109 7.17 0.92 16.01; O121 9.44 0.78 18.42; O123 6.51 -1.29 18.44; O127 4.86 1.07 18.44; O131 7.81 3.11 18.42; Sn133 7.75 -2.73 18.02; Sn139 4.66 -0.83 18.03; Sn143 9.67 2.67 18.02"}, {"state": "SnF₄(THF)", "formula": "SnC₄H₈OF₄", "bonded_neighbours_Å": {"Sn1": "F5 1.90, F2 1.91, F3 1.91, F4 1.91, O6 2.19"}, "bader_charges_e": {"Sn1": 2.74, "F2": -0.71, "F3": -0.71, "F4": -0.72, "F5": -0.71, "O6": -1.09}, "homo_lumo_gap_eV": {"r²SCAN+rVV10": 5.26, "HSE06-D3(BJ)": 6.46}, "positions_Å": "Sn1 9.13 7.51 7.48; F2 10.24 8.93 6.84; F3 7.25 7.43 7.19; F4 9.77 6.65 9.06; F5 9.63 6.20 6.20; O6 8.51 9.07 8.89; C7 7.38 8.79 9.78; C8 7.59 9.73 10.95; C9 9.11 9.73 11.09; C10 9.57 9.76 9.65; H11 7.43 7.74 10.09; H12 6.48 8.95 9.20; H13 7.22 10.73 10.70; H14 7.07 9.38 11.84; H15 9.49 10.58 11.65; H16 9.44 8.81 11.57; H17 9.63 10.77 9.23; H18 10.51 9.24 9.47"}, {"state": "SnF₄", "formula": "SnF₄", "bonded_neighbours_Å": {"Sn1": "F5 1.88, F4 1.88, F2 1.88, F3 1.88"}, "bader_charges_e": {"Sn1": 2.72, "F5": -0.68}}]}, "run_times": ["r²SCAN+rVV10 relaxation in our DFT code, with the learned potential PET-MAD choosing the steps, 11 runs (151 to 169 atoms): 72 to 251 s each on 16 vCPUs (AMD EPYC, AMD EPYC 9755, Intel Xeon, Intel Xeon 6975P-C).", "r²SCAN+rVV10 single point in our DFT code, with a search for lower electronic states, 11 runs (151 to 169 atoms): 98 to 308 s each on 16 vCPUs (AMD EPYC, AMD EPYC 9755, Intel Xeon, Intel Xeon 6975P-C).", "search for low forms with the learned potential PET-MAD and D3(BJ), 5 runs (151 to 169 atoms): 2,344 to 5,797 s each on 16 vCPUs (AMD EPYC, Intel Xeon).", "search for low forms with the learned potential PET-MAD and D3(BJ) (156 atoms): 2,001 s on 32 vCPUs (Intel Xeon).", "rev-vdW-DF2 single point in our DFT code, with a search for lower electronic states, 4 runs (151 to 169 atoms): 67 to 197 s each on 16 vCPUs (AMD EPYC, AMD EPYC 9755, Intel Xeon).", "RPBE single point in our DFT code, with a search for lower electronic states, 4 runs (151 to 169 atoms): 55 to 153 s each on 16 vCPUs (AMD EPYC, AMD EPYC 9755, Intel Xeon).", "HSE06-D3(BJ) single point in our DFT code, with a search for lower electronic states (156 atoms): 15 s on one H200.", "ωB97M-V single point in our DFT code, with a search for lower electronic states (156 atoms): 35 s on one H200.", "HSE06-D3(BJ) single point in our DFT code, with a search for lower electronic states (169 atoms): 22 s on one H100.", "ωB97M-V single point in our DFT code, with a search for lower electronic states (169 atoms): 52 s on one H100.", "search for a molecule's low forms with the learned potential OrbMol-v2, 3 runs (5 to 18 atoms): 13 to 63 s each on 8 vCPUs (AMD EPYC).", "r²SCAN+rVV10 relaxation of a molecule in our DFT code, with the learned potential OrbMol-v2 choosing the steps, 3 runs (5 to 18 atoms): 15 to 50 s each on 16 vCPUs (AMD EPYC, Intel Xeon).", "r²SCAN+rVV10 single point of a molecule in our DFT code, with a search for lower electronic states, 2 runs (5 to 13 atoms): 35 to 41 s each on 8 vCPUs (AMD EPYC).", "rev-vdW-DF2 single point of a molecule in our DFT code, with a search for lower electronic states, 2 runs (5 to 13 atoms): 20 to 26 s each on 8 vCPUs (AMD EPYC).", "RPBE single point of a molecule in our DFT code, with a search for lower electronic states, 2 runs (5 to 13 atoms): 10 to 13 s each on 8 vCPUs (AMD EPYC).", "HSE06-D3(BJ) single point of a molecule in our DFT code, with a search for lower electronic states (13 atoms): 38 s on 8 vCPUs (AMD EPYC).", "a run of our DFT code that needed more memory (13 atoms): 41 s on 8 vCPUs (AMD EPYC).", "ωB97M-V single point of a molecule in our DFT code, with a search for lower electronic states, 2 runs (5 to 13 atoms): 13 to 18 s each on one H200.", "HSE06-D3(BJ) single point in our DFT code, with a search for lower electronic states, 2 runs (151 atoms): 732 to 964 s each on 16 vCPUs (AMD EPYC, Intel Xeon).", "ωB97M-V single point in our DFT code, with a search for lower electronic states, 2 runs (151 atoms): 1,204 to 1,850 s each on 16 vCPUs (AMD EPYC, Intel Xeon).", "r²SCAN+rVV10 single point of a molecule in our DFT code, with a search for lower electronic states (18 atoms): 69 s on 16 vCPUs (Intel Xeon).", "rev-vdW-DF2 single point of a molecule in our DFT code, with a search for lower electronic states (18 atoms): 93 s on 16 vCPUs (Intel Xeon).", "RPBE single point of a molecule in our DFT code, with a search for lower electronic states (18 atoms): 34 s on 16 vCPUs (Intel Xeon).", "HSE06-D3(BJ) single point of a molecule in our DFT code, with a search for lower electronic states (18 atoms): 18 s on one H100.", "ωB97M-V single point of a molecule in our DFT code, with a search for lower electronic states (18 atoms): 36 s on one H100.", "HSE06-D3(BJ) single point of a molecule in our DFT code, with a search for lower electronic states (5 atoms): 10 s on one H200."]}